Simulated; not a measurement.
{"formula": "HfTiO4", "space_group": "P-1", "property": "point defect", "of": {"defect": "interstitial H"}, "method": {"name": "r²SCAN supercell at one k-point, searched from several starting structures in PBEsol, corrected for its size, and set against HSE06's band edges", "program": "VASP 6.6.1, with our DFT code for the band edges and the permittivity, and pydefect 0.10.1 for the correction", "known_error": "This sort of defect wasn't checked systematically, but donors' levels deeper than 0.1 eV were 0.4 eV from measured ones on average, and anion vacancies' 0.6 eV; formation energies were 0.5 eV off for Schottky and Frenkel pairs, nearly all in halides, and a like calculation of neutral oxygen vacancies was 0.8 eV off."}, "notes": ["Charges from +1 to −3 were calculated, in a supercell of 96 atoms whose images lie 10.7 Å apart. There, at one mean-value k-point, away from Γ, VASP relaxed 38 defect structures with PBEsol, and then, with r²SCAN, the best at each charge that the defect held. A relaxation stops, often at its first step in the second functional, once it is predicted to gain under 4 meV more in the first or 8 meV in the second, and that gain is counted. One that runs out of steps may have up to 50 meV left. The size correction (after Kumagai and Oba) uses a static permittivity of 18 to 30 by axis.", "A charge more negative than −1 would be unusual for this defect, and isn't counted. Its last electrons may be trapped on the host's atoms beside it. Whether a charge more negative than 0 is stable isn't known, since that turns on an energy that this method can't give.", "Only its likeliest places were calculated, so a lower one may have been missed. Only the nearest neighbours are listed, so longer bonds may be left out. In such a compound of Ti, HSE06's gap may be too wide as well as too narrow, and the levels' depths err with it. The edges' error also passes into the formation energies of charged states, and of those with a shallow or localised carrier.", "The remaining notes are on the crystal's structure and ground state.", "In a wide-gap oxide of Ti, V, Nb, Ta, Mo or W, the gap in r²SCAN is typically 0 to 15% below the measured edge of absorption, by our tests."], "caution": "Some of these results are doubtful; see the notes after them.", "values": {"host_band_gap_eV": 4.92, "stable_charges": [1, 0], "further_charges_may_be_stable": true, "transition_levels": [{"charges": "+1/0", "above_valence_band_eV": 4.04, "below_conduction_band_eV": 0.87}], "formation_energy_with_fermi_level_at_valence_band_top_eV": {"+1": -2.24, "0": 1.8}, "formation_energy_with_fermi_level_in_mid_gap_eV": 0.22, "growth_for_these_energies": {"favours_the_defect": "most", "chemical_potentials_from_elements_at_0_K_eV": {"H": -0.71}, "in_equilibrium_with": ["H₂ gas at 1000 K and 1 bar"]}, "unpaired_electrons": {"+1": 0, "0": 1}, "capture_of_a_carrier": {"charge_before": 0, "captures": "hole", "zero_phonon_line_eV": 4.04, "relaxation_energy_eV": 0.62, "mean_phonon_energy_meV": 84, "huang_rhys_factor": 7.3, "classical_barrier_to_nonradiative_capture_eV": 4.76, "emission_peak_if_radiative_eV": 3.43, "emission_width_at_300_K_eV": 0.56}}, "structure": {"cell": {"a": 4.88, "b": 5.021, "c": 5.354, "alpha": 94.65, "beta": 92.22, "gamma": 94.22}, "sites": [["Hf", "2i", 0.0248, 0.2801, 0.2184], ["Ti", "2i", 0.473, 0.2427, 0.6911], ["O", "2i", 0.218, 0.0831, 0.8826], ["O", "2i", 0.2474, 0.5915, 0.0779], ["O", "2i", 0.2557, 0.524, 0.5628], ["O", "2i", 0.291, 0.0434, 0.3849]], "relaxed_in": "r²SCAN", "starting_structure": "an ordered model of a disordered alloy, made by putting other elements into a structure from the Materials Project or the Crystallography Open Database and relaxing it with the learned potential PET-OMat"}, "ground_state": {"method": "r²SCAN", "program": "our DFT code", "energy_above_hull_meV_per_atom": 16, "magnetic_order": "none"}, "notes_on_the_results": {"notes": ["Aligned by the mean electrostatic potential, HSE06's valence-band top lies 0.67 eV below r²SCAN's, and its conduction-band bottom 0.63 eV above r²SCAN's, whose gap is 3.61 eV with the supercell's settings. These values leave out spin–orbit coupling, which hardly changes the ground state's gap. Unless it is said below, a deep level stays put while those edges move, so its depth changes by that edge's shift.", "With r²SCAN, VASP also ran the states that are stable or nearly so in a larger supercell, of 192 atoms whose images lie 13.5 Å apart, but at a charge of −3, a filled level lies too near an empty one there to be sure that it holds its electrons. So they all keep the first cell's energies, of which that state's is less sure than usual.", "At a charge of +1, it has 1 O at 0.98 Å. At a charge of 0, with one unpaired electron and 62% of the atoms' spin on one Ti, it has 1 O at 0.98 Å. At a charge of −2, with one unpaired electron and 83% of the atoms' spin on two Ti, it has 2 Ti at 1.88 to 2.26 Å, 1 Hf at 2.01 Å and 2 O at 2.02 to 2.15 Å, and one O atom has moved 0.8 Å away from it. At a charge of −3, it has 1 Ti at 1.85 Å, 1 Hf at 1.99 Å and 2 O at 2.04 to 2.16 Å, and one O atom has moved 0.8 Å away from it.", "At a charge of −1 it or the atoms near it can rearrange, but the best such structure that was found misses being stable by 0.06 eV where it comes nearest: it has 1 Ti at 1.73 Å, 1 Hf at 1.89 Å and 2 O at 2.02 to 2.05 Å.", "At a charge of 0 the defect can capture a hole from the valence-band top, which frees 4.04 eV. The atoms then move, by 1.3 amu^½ Å in mass-weighted distance, and give 0.62 eV to phonons, so the emission peaks at 3.43 eV. Of that relaxation, 0.24 eV is the correction for the cell's size, mostly for the ions' polarisation beyond it. The motion and its forces are only those within the cell. By the forces that set off that motion, the phonons' mean energy is 84 meV, and so the Huang–Rhys factor is 7.3. That makes the band 0.54 eV wide at half its height in the cold, and 0.56 eV at 300 K. The two states' parabolas cross 4.8 eV up, which is the classical barrier to capture without light. Any error in HSE06's gap passes into these energies. Stiff modes rule the phonons' mean energy, so the Huang–Rhys factor is a lower bound. The hole is taken from its band's edge, though by this method it first traps itself in this crystal, by 0.48 eV, which would lower the zero-phonon line by as much. In our tests in GaN, this method's emission peaks were 0.15 to 0.9 eV too low.", "These numbers aren't settled, and are only for information. With the Fermi level at the valence-band top, the formation energy came out at 6.17 eV at a charge of −1, 10.42 eV at −2 and 15.05 eV at −3. Counted from the valence-band top, the runs put the level (0/−2) at 4.31 eV and the level (−2/−3) at 4.64 eV.", "H₂ is taken as no richer than at 1000 K and 1 bar, and all else is at 0 K. Steam and hydrogen's other gaseous compounds are counted only as solids at 0 K, so in a crystal that hydrogen reduces easily the true formation energy is higher. With the Fermi level less than 2.24 eV above the valence-band top its energy is below zero, so it would form until it had pushed the Fermi level back."]}, "run_times": {"this_property": ["Our DFT code, r²SCAN single point (12 atoms, 80 k-points): 9 s on 4 vCPUs (Intel Xeon 6975P-C).", "Our DFT code, HSE06 single point with band energies (12 atoms, 48 k-points, bands at 8 k-points): 93 s on 16 vCPUs (AMD EPYC).", "Our DFT code, r²SCAN single point with band energies (12 atoms, 160 k-points, bands at 4 k-points): 17 s on 4 vCPUs (Intel Xeon 6975P-C).", "Our DFT code, r²SCAN DFPT Γ-point phonons, permittivity and Born charges with their ground state (12 atoms, 80 k-points, further k-points of its own for the field's response): 1.7 min on 4 vCPUs (Intel Xeon Platinum 8488C).", "pydefect, finite-size charge corrections, 46 runs: 2 to 3 s each on 4 vCPUs, summing to 96 s.", "Its runs, timed or not, include those on the perfect crystal, and any on an element, but not those behind its hull of competing phases."]}}